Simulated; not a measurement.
{"formula": "PdCu2Au", "space_group": "Fm-3m", "property": "Mössbauer parameters", "of": {"nucleus": "197Au"}, "method": {"name": "r²SCAN", "program": "dft", "known_error": "In our tests on ten salts, and no alloy, its splittings missed the measured ones by 0.4 mm/s on average, and by as much where they were small."}, "notes": ["The parameters are for atoms at rest. They are calculated with harder PAW data than usual. Velocities are for the γ ray of 77.3 keV.", "The values leave out spin–orbit coupling."], "caution": "The crystal's structure or ground state is in some doubt; see the notes after the results.", "structure": {"cell": {"a": 6.044}, "sites": [["Pd", "4a", 0, 0, 0], ["Cu", "8c", 0.25, 0.25, 0.25], ["Au", "4b", 0.5, 0.5, 0.5]], "relaxed_in": "r²SCAN", "starting_structure": "a calculated one from the Materials Project"}, "values": {"sites": {"Au": {"isomer_shift_mm_per_s": null, "quadrupole_splitting_mm_per_s": 0}}}, "ground_state": {"method": "r²SCAN", "program": "dft", "energy_above_hull_meV_per_atom": 14, "magnetic_order": "none"}, "notes_on_the_results": {"notes": ["At Au the isomer shift comes out as +1.75 mm/s.", "By Löwdin's projections, Au's d orbitals hold 9.75 electrons. These counts move charge from anions to cations, so they compare only between sites with like neighbours, and to about 0.03 electron.", "The isomer shift is against a source in Pt, from the density at the nucleus by a straight line that is fitted to the measured shifts of 12 sites. It misses those by nearly a fifth of their range, so the shift isn't given as a value.", "The remaining notes are on the crystal's structure and ground state.", "The crystal lies 14 meV per atom above another structure of this formula, one from OQMD in space group I4/mmm."]}, "run_times": {"this_property": ["r²SCAN single point with electric field gradients, 2 runs (4 atoms, 800 eV cutoff): 36 s (19×19×19 k-mesh) and 74 s (26×26×26 k-mesh) on 4 vCPUs (Intel Xeon).", "r²SCAN single point (4 atoms, 16×16×16 k-mesh): 17 s on 4 vCPUs (Intel Xeon).", "Together these used 8.5 vCPU-minutes."]}}